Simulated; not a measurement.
{"material": "amorphous Ti₂Y₂O₇ on Ge", "family": "amorphous insulators on silicon, germanium and other cubic channels", "design": {"channel": "Ge", "host": "Ti", "guest": "Y", "share": 0.5, "nitrogen": 0}, "what": "one periodic stack of amorphous Ti₂Y₂O₇ and Ge(001), with two interfaces", "formula": "Ti22Y22Ge88O93", "method": "A stack is periodic, with two abrupt interfaces on Ge(001), and has no native oxide, interlayer, hydrogen or fixed charge. The insulator has just enough extra anions to take the electrons of the faces' cut bonds. The insulator was melted and quenched between the faces by the learned potential PET-MAD, with every mass set to 25 u, under restraints that keep the channel whole, its back bonds free of anions, the anions apart and the film unpolarised. Then r²SCAN relaxed it for up to about eight steps at one k-point, with the channel's inner planes held, and lined up the two sides by the potentials at their atoms. The insulator's edges are medians over 6 cells of the glass alone, which PET-MAD quenched and r²SCAN relaxed. They are from PBE0 with 1/ε∞ of exact exchange, in one snapshot of PET-MAD's zero-point and 300 K vibrations. The channel's edges are HSE06's at r²SCAN's lattice, with the valence edge raised as spin–orbit coupling raises r²SCAN's. The code is our DFT code, but for the channel's lattice and spin–orbit shift and the glass's ε∞, which are VASP's.", "check_against_measurements": {"summary": "This method failed its check, against internal photoemission from one group on 12 channels and photoemission from seven groups on silicon. Between channels, a change in the insulator's conduction edge over the channel's valence edge was 0.68 eV off (root mean square), where 0.5 was allowed and predicting no change gives 0.70. A change of insulator was 0.69 eV off for electrons, against 0.64, and 0.87 for holes, against 0.92. Without silica, both were about twice as far off as predicting no change. Against internal photoemission, the conduction edges of insulators other than silica lay 0.5 eV too low on silicon, on average, and 0.5 eV too high on germanium. Barriers for holes were 0.7 eV too high on average, and Al₂O₃'s and HfO₂'s on silicon 0.9 to 2.3 eV too high. Nine of the alloy channels weren't compared, SiGe among them. The channel's gap, which the barrier for electrons subtracts, is unchecked, as are the density, the permittivity and the bonds.", "properties": {}}, "caveats": ["The potential feels no long-range field, and it sets where the ions near the interface end up, and so the interface's dipole. Melting eight pairs again in r²SCAN moved their mean barriers by up to 0.7 eV, and the standard errors leave that out.", "A stack has a gap if r²SCAN gives it over 0.3 eV at its one k-point. The others are averaged in, and the mean is unsound if they are the majority.", "By our own rule, a cell is partly crystallised if its cations' strongest Bragg peak is over half a perfect crystal's. Glassy ones have 0.15 to 0.4 of it, and some lie between.", "The hybrid's gaps of these glasses can miss those of real films by about 2 eV either way. Silica's is 9.9 eV against a measured 8.9 (Afanas'ev and Stesmans, 2000)."], "this_stack": {"electron_barrier_ev": 2.037, "hole_barrier_ev": 2.566, "r2scan_gap_at_one_k_point_ev": 0.767}, "mean_of_all_stacks": {"electron_barrier_ev": 1.847, "hole_barrier_ev": 2.757, "percent_with_a_gap": 100.0}, "partly_crystallised": false, "strongest_bragg_peak_of_the_cations": 0.212, "mean_atom_of_the_channel_faces": {"bonds_to_insulator_anions": 2.0, "bonds_to_insulator_cations": 0.062, "bonds_along_the_face": 0.0, "share_with_under_four_bonds": 0.0}, "largest_force_left_ev_angstrom": 0.58, "quench_ps": 13.8, "structure_from_learned_potential": {"lattice_angstrom": [[11.361, 0.0, 0.0], [0.0, 11.361, 0.0], [0.0, 0.0, 31.286]], "sites_fractional": [["Ge", 0.0435, 0.0507, 0.4536], ["Ge", 0.2455, 0.2545, 0.446], ["Ge", 0.0086, 0.5336, 0.4564], ["Ge", 0.2416, 0.7358, 0.4611], ["Ge", 0.5298, 0.0221, 0.4577], ["Ge", 0.735, 0.2524, 0.4566], ["Ge", 0.4614, 0.4452, 0.4591], ["Ge", 0.7452, 0.7425, 0.4528], ["Ge", 0.1175, 0.3895, 0.4087], ["Ge", 0.383, 0.1236, 0.4094], ["Ge", 0.136, 0.8832, 0.4133], ["Ge", 0.3796, 0.6187, 0.4157], ["Ge", 0.6174, 0.3761, 0.4077], ["Ge", 0.8799, 0.1379, 0.4117], ["Ge", 0.6323, 0.8834, 0.4101], ["Ge", 0.882, 0.6384, 0.4065], ["Ge", 0.0001, 0.2575, 0.3637], ["Ge", 0.2564, 0.0006, 0.3644], ["Ge", 0.0092, 0.7609, 0.3639], ["Ge", 0.2531, 0.5059, 0.3648], ["Ge", 0.5013, 0.2484, 0.3622], ["Ge", 0.7573, 0.0058, 0.3648], ["Ge", 0.5018, 0.7511, 0.3672], ["Ge", 0.7522, 0.5036, 0.3648], ["Ge", 0.125, 0.125, 0.3177], ["Ge", 0.375, 0.375, 0.3177], ["Ge", 0.125, 0.625, 0.3177], ["Ge", 0.375, 0.875, 0.3177], ["Ge", 0.625, 0.125, 0.3177], ["Ge", 0.875, 0.375, 0.3177], ["Ge", 0.625, 0.625, 0.3177], ["Ge", 0.875, 0.875, 0.3177], ["Ge", 0.0, 0.0, 0.2723], ["Ge", 0.25, 0.25, 0.2723], ["Ge", 0.0, 0.5, 0.2723], ["Ge", 0.25, 0.75, 0.2723], ["Ge", 0.5, 0.0, 0.2723], ["Ge", 0.75, 0.25, 0.2723], ["Ge", 0.5, 0.5, 0.2723], ["Ge", 0.75, 0.75, 0.2723], ["Ge", 0.125, 0.375, 0.227], ["Ge", 0.375, 0.125, 0.227], ["Ge", 0.125, 0.875, 0.227], ["Ge", 0.375, 0.625, 0.227], ["Ge", 0.625, 0.375, 0.227], ["Ge", 0.875, 0.125, 0.227], ["Ge", 0.625, 0.875, 0.227], ["Ge", 0.875, 0.625, 0.227], ["Ge", 0.0, 0.25, 0.1816], ["Ge", 0.25, 0.0, 0.1816], ["Ge", 0.0, 0.75, 0.1816], ["Ge", 0.25, 0.5, 0.1816], ["Ge", 0.5, 0.25, 0.1816], ["Ge", 0.75, 0.0, 0.1816], ["Ge", 0.5, 0.75, 0.1816], ["Ge", 0.75, 0.5, 0.1816], ["Ge", 0.125, 0.125, 0.1362], ["Ge", 0.375, 0.375, 0.1362], ["Ge", 0.125, 0.625, 0.1362], ["Ge", 0.375, 0.875, 0.1362], ["Ge", 0.625, 0.125, 0.1362], ["Ge", 0.875, 0.375, 0.1362], ["Ge", 0.625, 0.625, 0.1362], ["Ge", 0.875, 0.875, 0.1362], ["Ge", 0.0017, 0.9912, 0.0902], ["Ge", 0.2526, 0.2513, 0.0919], ["Ge", 0.9948, 0.5031, 0.0901], ["Ge", 0.2492, 0.7535, 0.0892], ["Ge", 0.4985, 0.0034, 0.0878], ["Ge", 0.7458, 0.2529, 0.0883], ["Ge", 0.5011, 0.5008, 0.09], ["Ge", 0.7522, 0.7519, 0.0877], ["Ge", 0.1273, 0.3784, 0.0498], ["Ge", 0.3805, 0.1456, 0.0418], ["Ge", 0.1229, 0.8692, 0.0396], ["Ge", 0.3789, 0.6309, 0.0463], ["Ge", 0.6197, 0.3818, 0.0395], ["Ge", 0.8725, 0.1156, 0.0485], ["Ge", 0.6229, 0.8752, 0.0425], ["Ge", 0.874, 0.6215, 0.0395], ["Ge", 0.0183, 0.2299, 0.011], ["Ge", 0.235, 0.0283, 0.0026], ["Ge", 0.0244, 0.7134, 0.9894], ["Ge", 0.2382, 0.5154, 0.0052], ["Ge", 0.4481, 0.3191, 0.9924], ["Ge", 0.7258, 0.0265, 0.0003], ["Ge", 0.5204, 0.7272, 0.9974], ["Ge", 0.7342, 0.5149, 0.9903], ["Y", 0.4599, 0.8133, 0.5501], ["Y", 0.4204, 0.4092, 0.8787], ["Ti", 0.2482, 0.7156, 0.7477], ["O", 0.0745, 0.2066, 0.8961], ["Y", 0.0874, 0.5539, 0.6767], ["O", 0.7881, 0.314, 0.6564], ["O", 0.7242, 0.1518, 0.5793], ["O", 0.0269, 0.1552, 0.8135], ["O", 0.0944, 0.0396, 0.747], ["O", 0.8365, 0.284, 0.8417], ["O", 0.1248, 0.1347, 0.9825], ["O", 0.2904, 0.7644, 0.5141], ["Y", 0.8705, 0.594, 0.8911], ["Ti", 0.1339, 0.0641, 0.9176], ["Ti", 0.8231, 0.4764, 0.643], ["Ti", 0.088, 0.2788, 0.6454], ["Y", 0.9001, 0.3032, 0.9082], ["O", 0.4952, 0.9465, 0.5039], ["O", 0.5389, 0.4259, 0.5064], ["O", 0.4942, 0.3003, 0.9387], ["Y", 0.8103, 0.4189, 0.793], ["O", 0.4867, 0.5881, 0.851], ["Y", 0.5803, 0.3449, 0.6552], ["O", 0.3048, 0.2565, 0.8637], ["Y", 0.4035, 0.9014, 0.9043], ["O", 0.0287, 0.9558, 0.9266], ["O", 0.24, 0.62, 0.8001], ["O", 0.5289, 0.6824, 0.7115], ["Ti", 0.4641, 0.1164, 0.7102], ["O", 0.6749, 0.5241, 0.6612], ["O", 0.4558, 0.9184, 0.6078], ["O", 0.2899, 0.6146, 0.7037], ["O", 0.1865, 0.9677, 0.633], ["O", 0.4881, 0.1663, 0.6551], ["Ti", 0.1247, 0.5157, 0.8441], ["Y", 0.3461, 0.0863, 0.6173], ["O", 0.8894, 0.2944, 0.7395], ["O", 0.1457, 0.1584, 0.475], ["O", 0.6214, 0.1461, 0.4769], ["O", 0.1154, 0.377, 0.8108], ["O", 0.4472, 0.7877, 0.955], ["O", 0.1406, 0.4378, 0.5506], ["O", 0.9566, 0.7392, 0.9351], ["Y", 0.706, 0.5238, 0.5269], ["O", 0.222, 0.2526, 0.6159], ["O", 0.7955, 0.4767, 0.9403], ["O", 0.2731, 0.0005, 0.9482], ["O", 0.415, 0.2011, 0.5642], ["O", 0.5434, 0.222, 0.8619], ["Y", 0.1703, 0.6272, 0.5527], ["O", 0.2756, 0.7675, 0.8742], ["O", 0.2274, 0.8645, 0.723], ["O", 0.8803, 0.598, 0.7712], ["O", 0.7404, 0.7521, 0.8912], ["Ti", 0.4, 0.1986, 0.8176], ["Y", 0.9158, 0.9997, 0.7988], ["O", 0.7293, 0.83, 0.6844], ["O", 0.4177, 0.0362, 0.8188], ["O", 0.0351, 0.786, 0.5482], ["O", 0.4181, 0.457, 0.6348], ["O", 0.131, 0.3675, 0.6945], ["O", 0.1927, 0.003, 0.8669], ["O", 0.506, 0.8074, 0.852], ["O", 0.4509, 0.2086, 0.7577], ["O", 0.8813, 0.835, 0.7549], ["Y", 0.2341, 0.9745, 0.7918], ["O", 0.9945, 0.9055, 0.68], ["O", 0.0758, 0.8589, 0.8045], ["O", 0.8268, 0.0584, 0.7387], ["O", 0.0869, 0.6761, 0.7382], ["O", 0.6596, 0.7423, 0.7942], ["Y", 0.5904, 0.2455, 0.5434], ["Y", 0.5387, 0.8375, 0.6673], ["O", 0.5845, 0.6607, 0.5579], ["O", 0.8941, 0.9486, 0.5854], ["O", 0.6218, 0.6202, 0.9758], ["Ti", 0.4387, 0.5703, 0.6842], ["O", 0.2432, 0.1768, 0.7934], ["Y", 0.3117, 0.3634, 0.568], ["O", 0.6351, 0.1431, 0.9832], ["O", 0.255, 0.5133, 0.8742], ["O", 0.0029, 0.4194, 0.6291], ["O", 0.1275, 0.6287, 0.4773], ["Ti", 0.3609, 0.6908, 0.8349], ["O", 0.3066, 0.0781, 0.6961], ["O", 0.1265, 0.667, 0.6206], ["O", 0.9257, 0.5019, 0.5018], ["O", 0.6598, 0.4849, 0.7571], ["O", 0.7402, 0.1806, 0.9025], ["O", 0.7344, 0.5498, 0.8461], ["O", 0.5892, 0.4135, 0.5835], ["Ti", 0.1436, 0.2354, 0.8402], ["O", 0.3575, 0.5596, 0.5611], ["O", 0.4788, 0.4284, 0.7114], ["Ti", 0.155, 0.9981, 0.6935], ["Y", 0.0534, 0.843, 0.618], ["O", 0.8934, 0.5824, 0.6796], ["Ti", 0.919, 0.8806, 0.5319], ["O", 0.6635, 0.6208, 0.4684], ["Ti", 0.5919, 0.1641, 0.9237], ["O", 0.063, 0.1504, 0.6795], ["O", 0.335, 0.424, 0.9733], ["Ti", 0.7913, 0.2053, 0.7053], ["O", 0.4669, 0.6753, 0.6333], ["Ti", 0.8502, 0.1043, 0.6059], ["Ti", 0.9801, 0.7193, 0.7792], ["O", 0.1373, 0.608, 0.9748], ["Y", 0.5618, 0.9181, 0.7956], ["O", 0.5387, 0.0254, 0.9137], ["Ti", 0.494, 0.5574, 0.592], ["O", 0.4476, 0.3748, 0.8089], ["O", 0.3374, 0.3482, 0.4792], ["O", 0.7822, 0.9546, 0.9542], ["O", 0.9719, 0.2068, 0.5966], ["O", 0.7125, 0.0415, 0.8182], ["Y", 0.7286, 0.6439, 0.7235], ["O", 0.0046, 0.4582, 0.8804], ["O", 0.9001, 0.9061, 0.8623], ["Y", 0.0896, 0.8261, 0.8729], ["O", 0.5224, 0.97, 0.7231], ["O", 0.8066, 0.8028, 0.5009], ["O", 0.6644, 0.2838, 0.7929], ["Y", 0.9612, 0.3784, 0.5588], ["Ti", 0.6999, 0.1912, 0.8401], ["Ti", 0.5474, 0.3655, 0.7629], ["O", 0.8249, 0.499, 0.5841], ["O", 0.0193, 0.6574, 0.8401], ["O", 0.3588, 0.7988, 0.7864], ["Ti", 0.6325, 0.6802, 0.8456], ["O", 0.8097, 0.0707, 0.662], ["O", 0.7642, 0.3191, 0.5068], ["O", 0.9774, 0.0004, 0.5008], ["Y", 0.0808, 0.2369, 0.7455], ["Ti", 0.8439, 0.8639, 0.9131], ["O", 0.9338, 0.3003, 0.9741], ["O", 0.6375, 0.2321, 0.7133], ["Ti", 0.8472, 0.9312, 0.7018]]}, "structure_after_r2scan": {"lattice_angstrom": [[11.361, 0.0, 0.0], [0.0, 11.361, 0.0], [0.0, 0.0, 31.286]], "sites_fractional": [["Ge", 0.043, 0.0463, 0.4533], ["Ge", 0.2411, 0.2493, 0.4418], ["Ge", 0.0015, 0.5293, 0.456], ["Ge", 0.2366, 0.7269, 0.4619], ["Ge", 0.5259, 0.0182, 0.4568], ["Ge", 0.7322, 0.2456, 0.4574], ["Ge", 0.4608, 0.4401, 0.4576], ["Ge", 0.7388, 0.7382, 0.4533], ["Ge", 0.1117, 0.387, 0.408], ["Ge", 0.3819, 0.12, 0.408], ["Ge", 0.1357, 0.8794, 0.414], ["Ge", 0.3753, 0.6151, 0.4163], ["Ge", 0.618, 0.3713, 0.4081], ["Ge", 0.879, 0.1342, 0.4123], ["Ge", 0.6297, 0.8801, 0.4101], ["Ge", 0.8773, 0.6368, 0.4068], ["Ge", 0.9969, 0.2542, 0.3629], ["Ge", 0.2542, 0.9972, 0.3635], ["Ge", 0.0065, 0.7583, 0.3638], ["Ge", 0.2501, 0.5034, 0.3644], ["Ge", 0.501, 0.2468, 0.3616], ["Ge", 0.7554, 0.0029, 0.3645], ["Ge", 0.4991, 0.7483, 0.3667], ["Ge", 0.75, 0.5017, 0.3643], ["Ge", 0.125, 0.125, 0.3177], ["Ge", 0.375, 0.375, 0.3177], ["Ge", 0.125, 0.625, 0.3177], ["Ge", 0.375, 0.875, 0.3177], ["Ge", 0.625, 0.125, 0.3177], ["Ge", 0.875, 0.375, 0.3177], ["Ge", 0.625, 0.625, 0.3177], ["Ge", 0.875, 0.875, 0.3177], ["Ge", 0.0, 0.0, 0.2723], ["Ge", 0.25, 0.25, 0.2723], ["Ge", 0.0, 0.5, 0.2723], ["Ge", 0.25, 0.75, 0.2723], ["Ge", 0.5, 0.0, 0.2723], ["Ge", 0.75, 0.25, 0.2723], ["Ge", 0.5, 0.5, 0.2723], ["Ge", 0.75, 0.75, 0.2723], ["Ge", 0.125, 0.375, 0.227], ["Ge", 0.375, 0.125, 0.227], ["Ge", 0.125, 0.875, 0.227], ["Ge", 0.375, 0.625, 0.227], ["Ge", 0.625, 0.375, 0.227], ["Ge", 0.875, 0.125, 0.227], ["Ge", 0.625, 0.875, 0.227], ["Ge", 0.875, 0.625, 0.227], ["Ge", 0.0, 0.25, 0.1816], ["Ge", 0.25, 0.0, 0.1816], ["Ge", 0.0, 0.75, 0.1816], ["Ge", 0.25, 0.5, 0.1816], ["Ge", 0.5, 0.25, 0.1816], ["Ge", 0.75, 0.0, 0.1816], ["Ge", 0.5, 0.75, 0.1816], ["Ge", 0.75, 0.5, 0.1816], ["Ge", 0.125, 0.125, 0.1362], ["Ge", 0.375, 0.375, 0.1362], ["Ge", 0.125, 0.625, 0.1362], ["Ge", 0.375, 0.875, 0.1362], ["Ge", 0.625, 0.125, 0.1362], ["Ge", 0.875, 0.375, 0.1362], ["Ge", 0.625, 0.625, 0.1362], ["Ge", 0.875, 0.875, 0.1362], ["Ge", 0.9995, 0.9925, 0.0894], ["Ge", 0.2504, 0.2524, 0.0924], ["Ge", 0.9947, 0.5028, 0.0907], ["Ge", 0.2471, 0.7546, 0.0898], ["Ge", 0.4983, 0.0044, 0.0889], ["Ge", 0.7456, 0.2518, 0.0881], ["Ge", 0.5008, 0.4998, 0.0905], ["Ge", 0.7512, 0.753, 0.0887], ["Ge", 0.1224, 0.3757, 0.0494], ["Ge", 0.379, 0.1445, 0.0433], ["Ge", 0.1218, 0.869, 0.0385], ["Ge", 0.376, 0.6296, 0.0478], ["Ge", 0.6181, 0.3806, 0.0393], ["Ge", 0.8727, 0.1181, 0.0463], ["Ge", 0.6197, 0.8748, 0.0437], ["Ge", 0.8717, 0.6216, 0.0412], ["Ge", 0.0186, 0.2304, 0.0074], ["Ge", 0.2368, 0.0292, 0.0044], ["Ge", 0.0212, 0.7083, 0.9903], ["Ge", 0.2378, 0.5118, 0.0071], ["Ge", 0.4472, 0.3122, 0.9934], ["Ge", 0.726, 0.0196, 0.0006], ["Ge", 0.5139, 0.7285, 0.9994], ["Ge", 0.7298, 0.5199, 0.9935], ["Y", 0.4568, 0.8073, 0.5492], ["Y", 0.4144, 0.3857, 0.8775], ["Ti", 0.2396, 0.7091, 0.7493], ["O", 0.089, 0.1988, 0.8939], ["Y", 0.0897, 0.5441, 0.6754], ["O", 0.796, 0.3035, 0.6551], ["O", 0.7164, 0.1413, 0.5819], ["O", 0.0679, 0.1101, 0.8184], ["O", 0.086, 0.0362, 0.7442], ["O", 0.8555, 0.2088, 0.8351], ["O", 0.1303, 0.1348, 0.9831], ["O", 0.2879, 0.7462, 0.5156], ["Y", 0.8647, 0.5769, 0.8913], ["Ti", 0.1534, 0.058, 0.917], ["Ti", 0.8265, 0.4659, 0.6433], ["Ti", 0.0872, 0.2701, 0.64], ["Y", 0.9078, 0.2714, 0.9012], ["O", 0.4882, 0.9402, 0.5023], ["O", 0.5307, 0.4158, 0.5065], ["O", 0.4832, 0.2828, 0.9391], ["Y", 0.8307, 0.3945, 0.7987], ["O", 0.4721, 0.5693, 0.8536], ["Y", 0.5843, 0.3368, 0.6581], ["O", 0.308, 0.2279, 0.8622], ["Y", 0.3971, 0.8909, 0.9039], ["O", 0.0494, 0.953, 0.9284], ["O", 0.2323, 0.6026, 0.8033], ["O", 0.5374, 0.6743, 0.7128], ["Ti", 0.4516, 0.0964, 0.7103], ["O", 0.6817, 0.5113, 0.6645], ["O", 0.4546, 0.9095, 0.6077], ["O", 0.2889, 0.6085, 0.707], ["O", 0.1862, 0.9576, 0.6324], ["O", 0.4894, 0.1553, 0.658], ["Ti", 0.1163, 0.5015, 0.8359], ["Y", 0.3463, 0.0786, 0.6166], ["O", 0.9045, 0.2828, 0.741], ["O", 0.1467, 0.1545, 0.4737], ["O", 0.6171, 0.1413, 0.4772], ["O", 0.1032, 0.3608, 0.8024], ["O", 0.4372, 0.7811, 0.9565], ["O", 0.1234, 0.4229, 0.5436], ["O", 0.9513, 0.733, 0.9358], ["Y", 0.6909, 0.5206, 0.529], ["O", 0.2179, 0.2409, 0.6089], ["O", 0.7925, 0.4818, 0.9447], ["O", 0.2885, 0.0059, 0.9513], ["O", 0.4131, 0.1854, 0.562], ["O", 0.536, 0.199, 0.8621], ["Y", 0.16, 0.6107, 0.5522], ["O", 0.2713, 0.7387, 0.8789], ["O", 0.2193, 0.8567, 0.724], ["O", 0.8834, 0.5863, 0.777], ["O", 0.7319, 0.7354, 0.8896], ["Ti", 0.4085, 0.1819, 0.8146], ["Y", 0.909, 0.0041, 0.8025], ["O", 0.7328, 0.8222, 0.6857], ["O", 0.414, 0.0193, 0.8137], ["O", 0.0305, 0.7778, 0.5473], ["O", 0.4256, 0.4486, 0.6424], ["O", 0.1394, 0.3593, 0.6888], ["O", 0.2176, 0.9738, 0.8711], ["O", 0.495, 0.7897, 0.8516], ["O", 0.4718, 0.1908, 0.7565], ["O", 0.8788, 0.8284, 0.7573], ["Y", 0.2192, 0.9756, 0.7933], ["O", 0.9946, 0.8937, 0.6797], ["O", 0.0713, 0.8506, 0.8074], ["O", 0.8246, 0.0517, 0.7403], ["O", 0.0809, 0.6666, 0.7407], ["O", 0.6521, 0.7176, 0.7954], ["Y", 0.5879, 0.2366, 0.5444], ["Y", 0.5431, 0.8229, 0.6658], ["O", 0.5641, 0.6465, 0.5599], ["O", 0.892, 0.9424, 0.5852], ["O", 0.6208, 0.6269, 0.979], ["Ti", 0.4398, 0.5636, 0.6881], ["O", 0.2542, 0.1797, 0.788], ["Y", 0.2929, 0.3372, 0.5525], ["O", 0.6325, 0.1327, 0.9825], ["O", 0.2208, 0.4557, 0.8723], ["O", 0.0028, 0.413, 0.626], ["O", 0.1221, 0.6209, 0.477], ["Ti", 0.3573, 0.681, 0.8366], ["O", 0.2964, 0.073, 0.6969], ["O", 0.1215, 0.6581, 0.6195], ["O", 0.915, 0.5, 0.5007], ["O", 0.6798, 0.4662, 0.7601], ["O", 0.7327, 0.1758, 0.9018], ["O", 0.7213, 0.528, 0.8492], ["O", 0.5817, 0.4034, 0.5853], ["Ti", 0.1549, 0.2317, 0.8376], ["O", 0.3382, 0.5245, 0.5648], ["O", 0.4868, 0.425, 0.7168], ["Ti", 0.1467, 0.9846, 0.6927], ["Y", 0.0516, 0.8351, 0.6165], ["O", 0.8986, 0.5675, 0.6816], ["Ti", 0.9174, 0.8766, 0.5312], ["O", 0.6525, 0.622, 0.4712], ["Ti", 0.5846, 0.1484, 0.9235], ["O", 0.0618, 0.1447, 0.6754], ["O", 0.3365, 0.4195, 0.9759], ["Ti", 0.8038, 0.1995, 0.706], ["O", 0.4587, 0.6625, 0.636], ["Ti", 0.8468, 0.0966, 0.6066], ["Ti", 0.9762, 0.714, 0.7823], ["O", 0.1345, 0.6033, 0.9763], ["Y", 0.5501, 0.8915, 0.7925], ["O", 0.5442, 0.0046, 0.9134], ["Ti", 0.4761, 0.5372, 0.5947], ["O", 0.4522, 0.3554, 0.8086], ["O", 0.3324, 0.3422, 0.4763], ["O", 0.7834, 0.942, 0.9556], ["O", 0.9657, 0.1992, 0.594], ["O", 0.697, 0.0147, 0.8172], ["Y", 0.7343, 0.6259, 0.7262], ["O", 0.9583, 0.4292, 0.8624], ["O", 0.8971, 0.9013, 0.8664], ["Y", 0.0889, 0.8162, 0.8763], ["O", 0.5117, 0.9491, 0.7206], ["O", 0.8013, 0.8032, 0.5009], ["O", 0.6723, 0.2769, 0.8007], ["Y", 0.9442, 0.3688, 0.5555], ["Ti", 0.6966, 0.1618, 0.8401], ["Ti", 0.5631, 0.3525, 0.7637], ["O", 0.8166, 0.4925, 0.5844], ["O", 0.0196, 0.6476, 0.8446], ["O", 0.349, 0.786, 0.7877], ["Ti", 0.6243, 0.6574, 0.8468], ["O", 0.8142, 0.0622, 0.6632], ["O", 0.762, 0.3097, 0.5084], ["O", 0.9805, 0.9961, 0.5013], ["Y", 0.0991, 0.2337, 0.7402], ["Ti", 0.8307, 0.8463, 0.9133], ["O", 0.9465, 0.2958, 0.9661], ["O", 0.6574, 0.2448, 0.7174], ["Ti", 0.8478, 0.923, 0.7038]]}, "definitions": "The barrier for holes is the channel's valence edge less the insulator's, and that for electrons is the insulator's conduction edge less the channel's. By our own rule, the glass's valence edge passes over one filled level for every 20 anions, which in oxides usually puts it 0.2 to 0.7 eV under the highest, and with nitrogen can put it further. Its conduction edge passes over up to as many empty levels that are spread over fewer than ten atoms.", "run_times": ["r²SCAN and HSE06 on the channel's crystal in our DFT code (8 atoms): 44 s on 16 vCPUs (Intel Xeon).", "melt, quench and vibrations of the glass with PET-MAD, 6 runs (99 atoms): 2,020 to 2,360 s each on 4 vCPUs (AMD EPYC).", "r²SCAN relaxation of the glass in our DFT code, 6 runs (99 atoms): 101 to 805 s each on 16 vCPUs (AMD EPYC, Intel Xeon).", "levels of the glass in our DFT code, once with HSE06 and twice with dielectric-dependent PBE0, 6 runs (99 atoms): 215 to 1,195 s each on 16 vCPUs (AMD EPYC, Intel Xeon).", "melt and quench of the insulator on the channel with PET-MAD, 10 runs (225 atoms): 624 to 1,137 s each on 16 vCPUs (AMD EPYC, Intel Xeon).", "r²SCAN relaxation of the stack in our DFT code, 10 runs (225 atoms): 252 to 705 s each on 16 vCPUs (AMD EPYC, Intel Xeon)."]}